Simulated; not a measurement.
{"formula": "CuIn", "space_group": "Cmcm", "property": "orbital make-up of the electronic states", "method": {"name": "r²SCAN, with Löwdin's projections of the states", "program": "our DFT code", "known_error": "In our tests on 61 crystals, our DFT code and VASP agreed within 0.05 eV on a centre and 1 point on a share nine times in ten, but another choice of orbitals often changes a share by 10 to 60% of itself, and typically moves a centre by 0.1 eV, or by 0.3 for an early metal's d and 0.7 for a metal's p."}, "notes": ["Our DFT code projects the states on free atoms' orbitals, made orthogonal by Löwdin's method, and our own script averages over energy, so counts and shares are approximate.", "A shell's centre is the mean energy of the middle 80% of its filled states, over all its element's atoms, and its marks are the means around their 10% and 90% points. Its count includes its share of the bonds, so a formally empty shell has one too.", "Energies are from the Fermi level, and states are counted down to −12 eV, or −17 for In 5s and In 5p. A shell may have gaps between its marks, so its centre is a mean and needn't be a level. Weight in a distant band can pull a mark far out, and the centre too.", "Densities of states are of both spins, and are converged to about 5%, except beside narrow peaks and in dips. Those at the Fermi level are averaged over about 0.1 eV, so beside a steep edge they take in its tail.", "The rest of the states lies in shells that aren't named, such as most elements' outer s, or in no orbital, as between the atoms. Most metals' empty p shells aren't projected on, so their neighbours' counts and shares take in part of that weight.", "These states are calculated without spin–orbit coupling, which would split In 5p."], "caution": "The crystal's structure or ground state is in some doubt; see the notes after the results.", "structure": {"cell": {"a": 3.419, "b": 9.811, "c": 4.161}, "sites": [["Cu", "4c", 0, 0.0725, 0.25], ["In", "4c", 0, 0.3493, 0.25]], "relaxed_in": "r²SCAN", "starting_structure": "a calculated one from the Alexandria database"}, "values": {"filled_shells": {"Cu 3d": {"electrons_per_atom": 9.7, "centre_eV": -3.3, "lower_mark_eV": -4.2, "upper_mark_eV": -2.5}, "In 5s": {"electrons_per_atom": 1.3, "centre_eV": -5.26, "lower_mark_eV": -8.8, "upper_mark_eV": -0.9}, "In 5p": {"electrons_per_atom": 2.2, "centre_eV": -3.62, "lower_mark_eV": -7.8, "upper_mark_eV": -0.6}}, "states_at_the_fermi_level_per_eV_per_atom": 0.31, "mean_states_per_eV_per_atom_in_ranges_from_the_fermi_level": {"−1.5 to 0 eV": 0.38, "−0.3 to 0 eV": 0.34, "0 to 0.3 eV": 0.29, "0 to 1.5 eV": 0.26}, "shares_at_the_fermi_level_percent": {"In 5p": 54, "In 5s": 18, "Cu 3d": 13, "the rest": 15}, "states_at_the_fermi_level_per_eV_per_atom_of_its_element": {"Cu 3d": 0.079, "In 5s": 0.11, "In 5p": 0.34}}, "ground_state": {"method": "r²SCAN", "program": "our DFT code", "energy_above_hull_meV_per_atom": 80, "magnetic_order": "none"}, "notes_on_the_results": {"notes": ["Within 1.5 eV of the Fermi level the density of states, per eV and atom and averaged over about 0.1 eV, is highest (0.42) at the lower end of that range. Within 1.5 eV of the Fermi level it is lowest (0.24) at +1.20 eV.", "The remaining notes are on the crystal's structure and ground state.", "Another structure of this formula, one from Alexandria in space group P6/mmm, lies 80 meV per atom below the crystal."]}, "run_times": {"this_property": ["Our DFT code, r²SCAN single point with density of states (4 atoms, 1,089 k-points, 6,400-point k-mesh for the density of states): 26 s on 16 vCPUs (Intel Xeon)."]}}